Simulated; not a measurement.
{"formula": "Ba2Mg4Ge3Bi", "space_group": "P-4m2", "property": "relaxed structure and formation energy", "method": {"name": "r²SCAN", "program": "dft", "known_error": "On alloys and other crystals with few anions or none in our tests, it missed measured formation enthalpies by 0.05 eV per atom and volumes by 1.5% on average. Its competing phases and elements may have used any of our builds. Put on one zero, their energies agreed within 0.13 meV per atom in nine of ten, but about one magnetic run in fifty ended in another state."}, "notes": ["A learned potential took the relaxation's first steps, and DFT finished it. No distortion of lower symmetry was looked for, except any that an order of spins or orbitals brings, so the crystal may be unstable against one.", "The values with spin–orbit coupling rest on a further run, with no atom moved. All the others leave it out.", "The hull is built from a list of measured and predicted phases of these elements, in the same method. Most of those were relaxed by a learned potential and then loosely by DFT, which in a few left the potential's cell as it was.", "Without spin–orbit coupling, which lowers free atoms of Tl, Pb, Bi and Po, the cohesive energy is too high.", "The states at the Fermi level are averaged over about 0.1 eV.", "A label such as Mg1 counts that element's sites, in the structure's order.", "Our list of phases has no other structure of this formula, so none was compared."], "values": {"formation_energy_eV_per_atom": -0.548, "energy_above_hull_meV_per_atom": 75, "cohesive_energy_eV_per_atom": 3.03, "band_gap_eV": 0.0, "states_at_fermi_level_per_eV_per_atom": 0.15, "unenhanced_sommerfeld_coefficient_mJ_per_K2_per_mol_of_atoms": 0.36, "density_g_per_cm3": 5.03, "volume_Å3_per_atom": 26.37, "magnetic_order": "none", "formation_energy_with_spin_orbit_eV_per_atom": -0.545, "band_gap_with_spin_orbit_eV": 0.0, "states_at_fermi_level_with_spin_orbit_per_eV_per_atom": 0.16, "dimensions_of_bonding": 3, "is_polar": false, "nearest_neighbours_Å": {"Mg–Ge": 2.63, "Mg–Bi": 2.89, "Ba–Mg": 3.65}, "neighbours": {"Ba": "8 Mg (4 at 3.65 and 4 at 3.69 Å), 6 Ge (4 at 3.67 and 2 at 3.75 Å) and 2 Bi at 3.75 Å [1 more Ge at 4.23 Å]", "Mg1 and Mg2": "4 Ge at 2.81 Å, 4 Mg at 3.41 Å and 4 Ba at 3.69 Å", "Mg3": "3 Ge (1 at 2.63 and 2 at 2.89 Å), 2 Bi at 2.89 Å and 4 Ba at 3.65 Å", "Ge1": "4 Mg at 2.89 Å, 4 Bi at 3.41 Å and 4 Ba at 3.75 Å [distorted cuboctahedron]", "Ge2": "5 Mg (1 at 2.63 and 4 at 2.81 Å) and 4 Ba at 3.67 Å [1 more Ba at 4.23 Å]", "Bi": "4 Mg at 2.89 Å, 4 Ge at 3.41 Å and 4 Ba at 3.75 Å [distorted cuboctahedron]"}, "lowest_mixture_of_other_formulas": [{"formula": "BaMg4Ge3", "space_group": "P4/mmm", "share_of_atoms": 0.686, "formation_energy_eV_per_atom": -0.486, "structure_is_from": "the Materials Project"}, {"formula": "Ba2MgBi2", "space_group": "Ibam", "share_of_atoms": 0.214, "formation_energy_eV_per_atom": -1.028, "structure_is_by_analogy": true}, {"formula": "BaGe2", "space_group": "Pnma", "share_of_atoms": 0.064, "formation_energy_eV_per_atom": -0.631, "structure_is_from": "the Materials Project"}, {"formula": "BaMg2Bi2", "space_group": "P-3m1", "share_of_atoms": 0.036, "formation_energy_eV_per_atom": -0.799, "structure_is_from": "the Materials Project"}], "energy_above_that_mixture_meV_per_atom": 75}, "structure": {"cell": {"a": 4.829, "c": 11.311}, "sites": [["Ba", "2g", 0, 0.5, 0.2462], ["Mg", "1a", 0, 0, 0], ["Mg", "1b", 0.5, 0.5, 0], ["Mg", "2g", 0, 0.5, 0.6397], ["Ge", "1c", 0.5, 0.5, 0.5], ["Ge", "2g", 0, 0.5, 0.8725], ["Bi", "1d", 0, 0, 0.5]], "relaxed_in": "r²SCAN", "before_relaxation": {"source": "a calculated one from the Alexandria database", "space_group": "P-4m2", "cell": {"a": 4.86, "c": 11.415}, "sites": [["Ba", "2g", 0, 0.5, 0.246], ["Mg", "1a", 0, 0, 0], ["Mg", "1b", 0.5, 0.5, 0], ["Mg", "2g", 0, 0.5, 0.6404], ["Ge", "1c", 0.5, 0.5, 0.5], ["Ge", "2g", 0, 0.5, 0.8732], ["Bi", "1d", 0, 0, 0.5]]}}, "notes_on_the_results": {"notes": ["The formation energy is relative to bcc Ba, hcp Mg, diamond Ge and rhombohedral Bi.", "No moments survive from a start with parallel spins."]}, "run_times": {"relaxation_and_ground_state": ["The learned potential PET-MAD, first guess at the structure, which DFT may not use (10 atoms): 14 s on 4 vCPUs (AMD EPYC).", "r²SCAN single point, 4 runs (10 atoms): from 11 s (128 k-points, light settings) to 24 s (300 k-points) on 4 vCPUs (AMD EPYC), summing to 63 s.", "r²SCAN relaxation (10 atoms, 144 k-points, 5 steps): 12 s on 16 vCPUs (AMD EPYC).", "r²SCAN single point with band energies (10 atoms, 192 k-points, bands at 104 k-points): 14 s on 16 vCPUs (AMD EPYC).", "r²SCAN single point with density of states (10 atoms, 72 k-points, 576-point k-mesh for the density of states): 28 s on 4 vCPUs (AMD EPYC).", "r²SCAN+SOC single point with density of states (10 atoms, 72 k-points, 576-point k-mesh for the density of states): 28 s on 16 vCPUs (AMD EPYC).", "Together these used 21 vCPU-minutes."]}}